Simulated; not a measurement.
{"formula": "Ca2La3NpN6", "space_group": "P-1", "property": "relaxed structure and formation energy", "method": {"name": "r²SCAN", "program": "dft", "known_error": "On compounds of Pa to Cm in our tests, with or without rVV10, it missed over 50 measured formation enthalpies by 0.07 to 0.08 eV per atom and 147 volumes by 2.2% on average."}, "notes": ["A learned potential took the relaxation's first steps, and DFT finished it. No distortion of lower symmetry was looked for, except any that an order of spins or orbitals brings, so the crystal may be unstable against one.", "The values with spin–orbit coupling rest on a further run, with no atom moved and the spins started along c. All the others leave it out. With Pa to Cm we haven't tested the coupling's effect on the formation energy against measurement, and it can differ much between functionals and between programs.", "The hull is built from a list of measured and predicted phases of these elements, in the same method. Most of those were relaxed by a learned potential and then loosely by DFT, which in a few left the potential's cell as it was.", "In our tests the cohesive energies of Th to Cm missed by up to 1 eV per atom.", "A label such as La1 counts that element's sites, in the structure's order.", "Our list of phases has no other structure of this formula, so none was compared.", "A partly filled 5f shell has several states in r²SCAN, and a calculation can end in one that is up to 0.1 eV per atom above the lowest, with another gap and another ranking of the magnetic orders. In our tests, r²SCAN's volumes for metals with moments on uranium, plutonium or americium ran from 6% too small to 15% too large. An order of the 5f electrons can distort a crystal far more here than it really does: in our tests it strained a cubic one by 3.5%.", "The moments on neptunium are the spins alone, without the orbital moment, which opposes the spin and is usually as large or larger. The real moments on neptunium, and their order, may be quite different, and in many such metals they vanish.", "Neptunium has no stable isotope, so this crystal is radioactive.", "r²SCAN can give a metal moments that are too large, or that the real one lacks, and can choose the wrong order."], "caution": "Some of these results are doubtful; see the notes after them.", "values": {"formation_energy_eV_per_atom": -1.459, "energy_above_hull_meV_per_atom": 39, "cohesive_energy_eV_per_atom": 5.55, "band_gap_eV": 0.0, "states_at_fermi_level_per_eV_per_atom": 0.008, "unenhanced_sommerfeld_coefficient_mJ_per_K2_per_mol_of_atoms": 0.018, "density_g_per_cm3": 6.74, "volume_Å3_per_atom": 16.79, "magnetic_order": "ferromagnetic", "kind_of_order_is_decided_in_this_method": false, "net_moment_μB_per_formula_unit": 2.0, "formation_energy_with_spin_orbit_eV_per_atom": -1.47, "band_gap_with_spin_orbit_eV": 0.0, "states_at_fermi_level_with_spin_orbit_per_eV_per_atom": 0.018, "dimensions_of_bonding": 3, "is_polar": false, "nearest_neighbours_Å": {"Np–N": 2.1, "La–N": 2.45, "Ca–N": 2.59}, "neighbours": {"Ca": "6 N at 2.59 to 2.64 Å [CaN₆ octahedron, angles 78 to 97°]", "La1": "6 N (2 at 2.50, 2 at 2.61 and 2 at 2.67 Å), 6 La (2 at 3.58, 2 at 3.61 and 2 at 3.67 Å), 4 Ca (2 at 3.60 and 2 at 3.62 Å) and 2 Np at 3.63 Å [LaN₆ octahedron, angles 77 to 103°]", "La2": "6 N at 2.45 to 2.99 Å, 6 La at 3.58 to 3.67 Å, 4 Ca at 3.60 to 3.66 Å and 2 Np at 3.62 Å [LaN₆ octahedron, uneven bonds, angles 78 to 99°]", "Np": "6 N (2 at 2.10, 2 at 2.46 and 2 at 2.47 Å, the nearest two 180° apart), 6 Ca at 3.62 Å and 6 La (4 at 3.62 and 2 at 3.63 Å) [NpN₆ octahedron, uneven bonds]", "N1 and N3": "3 La at 2.45 to 2.69 Å, 1 Np at 2.46 to 2.47 Å and 2 Ca at 2.59 to 2.63 Å", "N2": "1 Np at 2.10 Å, 3 La (1 at 2.61, 1 at 2.63 and 1 at 2.99 Å) and 2 Ca at 2.62 and 2.64 Å"}, "shortest_distances_of_other_pairs_Å": {"Ca–Ca": 3.57}, "lowest_mixture_of_other_formulas": [{"formula": "LaN", "space_group": "I4mm", "share_of_atoms": 0.5, "formation_energy_eV_per_atom": -1.531, "structure_is_from": "our own calculations"}, {"formula": "Ca2NpN3", "space_group": "C2/m", "share_of_atoms": 0.5, "formation_energy_eV_per_atom": -1.465, "structure_is_by_analogy": true}], "energy_above_that_mixture_meV_per_atom": 39}, "structure": {"cell": {"a": 6.21, "b": 6.286, "c": 6.295, "alpha": 70.46, "beta": 60.47, "gamma": 80.17}, "sites": [["Ca", "2i", 0.3301, 0.5, 0.839], ["La", "1a", 0, 0, 0], ["La", "2i", 0.3313, 0.001, 0.3303], ["Np", "1g", 0, 0.5, 0.5], ["N", "2i", 0.0012, 0.247, 0.2722], ["N", "2i", 0.2752, 0.2928, 0.5709], ["N", "2i", 0.3127, 0.7505, 0.1088]], "relaxed_in": "r²SCAN", "before_relaxation": {"source": "a calculated one from the Alexandria database", "space_group": "C2/m", "cell": {"a": 6.237, "b": 10.756, "c": 6.265, "beta": 109.15}, "sites": [["Ca", "4g", 0, 0.1663, 0], ["La", "2c", 0, 0, 0.5], ["La", "4h", 0, 0.3324, 0.5], ["Np", "2b", 0, 0.5, 0], ["N", "4i", 0.2862, 0, 0.2406], ["N", "8j", 0.2178, 0.357, 0.2238]]}}, "notes_on_the_results": {"notes": ["The states at the Fermi level are averaged over about 0.1 eV. The mesh of k-points doesn't resolve so few, so they and the Sommerfeld coefficient are only rough.", "The crystal's relaxation began in space group C2/m with 12 atoms in the primitive cell, and didn't keep that symmetry.", "Through its 6 N, Ca shares edges with 3 Ca, 6 La and 3 Np, and corners with 6 La. Through its 6 N, each La shares edges with 4 Ca, 6 La and 2 Np, and corners with 4 Ca and 2 Np. Through its 6 N, Np shares edges with 6 Ca and 6 La, and corners with 6 La.", "The formation energy is relative to fcc Ca, double hcp La, α-Np and N₂ molecules.", "The LaN in the mixture lies 12 meV per atom below a measured form, which is in space group Fm-3m (COD 1537959).", "The magnetic order is undecided, since the lowest states are too close to rank with confidence.", "Any gap is under 0.05 eV, as the valence and conduction bands touch or nearly do. They are at most 0.02 eV apart. DFT can miss strong correlation in the 5f bands of neptunium, so the real states at the Fermi level may be quite different.", "With spin–orbit coupling it has no gap, as the valence and conduction bands, of both spins together, touch.", "Its bands, in r²SCAN, touch or overlap only slightly, and that functional can close a real gap."]}, "run_times": {"relaxation_and_ground_state": ["The learned potential PET-OMat, first guess at the structure, which DFT may not use (12 atoms): 5 s on 4 vCPUs (AMD EPYC).", "r²SCAN single point (12 atoms, 60 k-points, spin-polarised): 54 s on 4 vCPUs (Intel Xeon).", "r²SCAN single point, 23 runs: from 6 s (12 atoms, 252 k-points, light settings) to 11 min (48 atoms, 63 k-points, spin-polarised, light settings) on 16 vCPUs, summing to 47 min.", "r²SCAN relaxation, 3 runs (spin-polarised): from 2.0 min (12 atoms, 6×6×6 k-mesh, 8 steps) to 8.4 min (48 atoms, 54 k-points, 6 steps) on 16 vCPUs, summing to 18 min.", "r²SCAN single point with band energies, 4 runs (12 atoms, 504 k-points, spin-polarised): from 62 s (bands at 22 k-points) to 4.1 min (bands at 375 k-points) on 16 vCPUs, summing to 10 min.", "r²SCAN single point with density of states (12 atoms, 120 k-points, 960-point k-mesh for the density of states, spin-polarised): 1.7 min on 16 vCPUs (Intel Xeon).", "r²SCAN+SOC single point with density of states (12 atoms, 120 k-points, 960-point k-mesh for the density of states): 17 min on 16 vCPUs (Intel Xeon).", "r²SCAN+SOC single point with band energies, 2 runs (12 atoms, 120 k-points): 16 min (with a search for the band edges over many further k-points) and 17 min (bands at 13 k-points) on 16 vCPUs (Intel Xeon).", "Together these used 34 vCPU-hours."]}}